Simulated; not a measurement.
{"defect": "F in place of O", "place": "8.6 Å from the electrode's outer plane at interface 2, in the orthorhombic Hf₀.₅Zr₀.₅O₂", "stack": "orthorhombic Hf₀.₅Zr₀.₅O₂ between TiN(111) electrodes", "series": ["F in place of O, in a stack of orthorhombic Hf₀.₅Zr₀.₅O₂ between TiN(111) electrodes, by its depth", "Impurities in place of O in the middle of the oxide, in a stack of orthorhombic Hf₀.₅Zr₀.₅O₂ between TiN(111) electrodes, by the element", "F in place of O in the middle of the oxide, for orthorhombic Hf₀.₅Zr₀.₅O₂ between electrodes, by the electrode"], "model": "The clean cell has 356 atoms and an area of 160 Å², with sides of 15.2 and 10.5 Å. It repeats the electrode and the oxide with no vacuum, so it's a shorted capacitor with two interfaces, whose outer planes of metal are 17.9 Å apart. The electrode is 7 atomic planes of rock-salt TiN(111), ending in Ti. It's strained by +1.6% and +1.3% in the plane, to fit the oxide, which has r²SCAN's lattice. The oxide has its exact formula, with no further oxygen for the electrode. Its interior is polarised across the layers, from interface 2 towards interface 1, and its planes of Hf and Zr alternate. From interface 1 to 2, its planes of 12 cations have 12, 24, 24, 24, 24, 24 and 12 O atoms before, between and after them. The learned potential PET-MAD annealed its faces from 2200 K, with springs that kept the electrode whole and the layers from mixing. r²SCAN took the lowest of 3 such stacks, tried 28 local disturbances on it (none of the last round lowered it by over 0.06 eV), and relaxed its atoms and period. It is one model, and a real interface has many structures.", "method": "Plane-wave PAW DFT, with waves that fade out about a cutoff of 510 eV and end at 561, a shifted 2×2×1 k-mesh and 0.2 eV of Gaussian smearing, extrapolated to none. The meta-GGA r²SCAN and the screened hybrid HSE06 each relaxed all the atoms, and the meta-GGA LAK is a single point on r²SCAN's structures. Each functional's last run had a search for lower electronic states, and a free spin unless a note says otherwise. A hybrid gives the oxide the widest gap of these, and is the least suited to the metal. The learned potential PET-MAD relaxed 14 starts at this site. r²SCAN relaxed 2 of the resulting forms, and then the lowest with its ions moved as for a higher and a lower charge. HSE06 began from r²SCAN's lowest, from any near rival of another charge, and with those moves if a level lay near the Fermi level. Before r²SCAN's lowest form was chosen, another learned potential relaxed 64 distortions of the best so far, and r²SCAN relaxed 1 of the new forms that it gave. The lattice is the clean stack's. Every formation energy includes r²SCAN's step to a 4×4×1 mesh, which is +0.00 eV. The oxide's band edges are its bulk's in the same functional, lined up by the potential at its inner atoms. The cell is neutral, so any charge on the defect comes from the electrodes, whose Fermi level sets it. Every value is for this cell's 6.3 × 10¹³ defects per cm², with no correction to a lone defect. Inside the oxide that density favours smaller charges, lowers a positive defect's levels and raises a negative one's. No value has vibrations or temperature.", "known_errors": "Against 10 measured barriers for electrons, in stacks with stoichiometric interfaces, HSE06 was 1.34 eV off on average (42% of their size), mostly too low. That failed our check, as it did no better between like cases than predicting no change. Against 8 measured barriers for electrons, in stacks with oxidised interfaces, HSE06 was 0.80 eV off on average (25% of their size), mostly too low. That failed our check, as it did no better between like cases than predicting no change. A defect's shift of the barrier had the measured sign in 9 of 9 cases in HSE06, as a median over sites, though 7 of those medians were under 0.1 eV. No formation energy or size of a shift was checked. Where this model's barriers differ from a real gate's, a defect inside the oxide can take another charge there, and its energy differs by about its charge times that. In r²SCAN, doubling the cell's area (at one k-point) lowered the formation energies of charged defects inside the oxide by 0.07 to 0.21 eV in HfO₂ (four cases, averaging 3.5% of their mean size) and by 0.4 to 0.5 eV in SiO₂ (three, 23%). It moved two in amorphous Al₂O₃ by −0.1 and +0.7 eV, the second of which had rebuilt the small cell's glass, and two at an interface by up to 0.06 eV. A harder search, from other random starts, agreed within 0.02 eV in 22 of 23 sampled cases, and lowered one O vacancy in a glass by 1.4 eV (23%). Both used only PET-MAD. Further starts from another learned potential lowered 5 of 50 cases by over 0.1 eV, by a median of 0.4 eV (19%) and up to 4.8, and the method says whether this case had those. No search annealed, so a lower form can still be missed, above all in a glass.", "notes": ["In LAK and r²SCAN the oxide's inner atoms hold a little charge at the Fermi level, in the tails of the electrode's states or in states of their own.", "With a free spin HSE06 makes a false magnet of this electrode (0.10 μB on its average atom), so its values here have no spin.", "In LAK and r²SCAN the spins of far atoms differ from the clean stack's, which adds noise to that energy."], "conventions": "A formation energy exchanges atoms with F₂ molecules and O₂ molecules. Edges and peaks count from the Fermi level, and the near atoms' places from the defect, with z rising through the oxide from interface 1 to 2. The barrier runs from the Fermi level to the oxide's conduction edge, and HSE06's is for its own relaxed stack. The bands' shift fades towards a far electrode because the two are shorted. A peak is one in the density of Kohn–Sham states on the oxide's atoms near the defect, between −5 and +2.8 eV, and isn't a charge transition level. An orbital of both spins that lay wholly on those atoms would count as two states. The defect's charge state counts from the clean site, and is inferred from the count of electrons, the spin and the electrode's gain of Bader electrons, where those agree. Other charge states are given if they were found within 0.7 eV in r²SCAN, or 0.35 in HSE06. The electrode's gain is a tenth to four fifths of the charge, since the oxide's polarisation offsets part of it, and its outer layer can take part.", "the_site_in_the_clean_stack_in_r²SCAN": [{"atom": "O256", "bonds_angstrom": ["Hf 2.04", "Zr 2.14", "Hf 2.15"], "bader_charge": -1.36}], "formation_energy_eV": {"HSE06": 0.97, "LAK": 0.79, "r²SCAN": 0.87}, "inferred_charge_state": {"HSE06": "not clear", "LAK": "not clear", "r²SCAN": "not clear"}, "electron_barrier_of_the_clean_interface_eV": {"HSE06": 0.74, "LAK": 0.54, "r²SCAN": 0.55}, "agreement_of_the_functionals": {"formation_energy": "the same sign in all, with a spread of 0.18 eV, or 21% of its mean size"}, "relaxed_structure": {"HSE06": {"bonds_angstrom": {"F357": {"Hf268": 2.15, "Hf265": 2.31, "Zr232": 2.31}}, "largest_move_of_a_host_atom_angstrom": {"within 5 Å": 0.19, "beyond": 0.11}, "near_atoms_angstrom": {"F357": [0.0, 0.0, 0.0], "Hf268": [1.75, -0.95, 0.82], "Hf265": [-1.13, 1.85, 0.79], "Zr232": [-1.13, -0.56, -1.93], "O241": [-2.32, 0.74, -0.56], "O255": [0.61, -2.57, 0.0], "O253": [0.58, 2.61, -0.01], "O245": [2.58, 0.66, -0.49], "O291": [-0.03, 1.22, 2.49], "O246": [-2.01, -1.89, -0.55], "O219": [-0.05, 1.18, -2.58], "O292": [0.57, -1.39, 2.48], "O220": [0.6, -1.43, -2.57], "O278": [-2.37, 0.48, 1.99], "Zr229": [1.61, 2.05, -1.8], "O282": [2.66, 0.46, 2.08], "Zr304": [-1.06, -0.52, 3.35]}}, "r²SCAN": {"bonds_angstrom": {"F357": {"Hf268": 2.15, "Hf265": 2.3, "Zr232": 2.3}}, "largest_move_of_a_host_atom_angstrom": {"within 5 Å": 0.18, "beyond": 0.07}}}, "other_minima_without_the_electronic_search": {"r²SCAN": [{"eV_higher": 0.96, "bonded_to": "two Hf and one Zr"}]}, "electrons": {"HSE06": {"oxide_edges_nearest_the_defect_in_the_clean_stack_eV": {"valence": -4.79, "conduction": 0.78}, "those_edges_as_the_layer_of_defects_shifts_them_eV": {"valence": -4.87, "conduction": 0.69}, "peaks_that_it_adds_in_that_gap": "none found", "bader_electrons_gained_by_the_electrode": 0.12, "bader_charges": {"F357": -0.83, "Hf268": 2.79, "Hf265": 2.79, "Zr232": 2.74}, "their_changes_from_the_clean_stack": {"Hf268": 0.01, "Hf265": 0.0, "Zr232": -0.01}, "shift_of_the_oxide's_bands_eV_by_distance_from_that_interface": {"3 Å": -0.05, "6 Å": -0.07, "9 Å": -0.08, "12 Å": -0.06, "14 Å": -0.01}}, "LAK": {"oxide_edges_nearest_the_defect_in_the_clean_stack_eV": {"valence": -4.06, "conduction": 0.52}, "those_edges_as_the_layer_of_defects_shifts_them_eV": {"valence": -4.16, "conduction": 0.42}, "peaks_that_it_adds_in_that_gap": "none found", "bader_electrons_gained_by_the_electrode": -0.01, "bader_charges": {"F357": -0.83, "Hf268": 2.79, "Hf265": 2.79, "Zr232": 2.72}, "their_changes_from_the_clean_stack": {"Hf268": 0.01, "Hf265": 0.0, "Zr232": -0.01}, "spin_on_the_near_atoms_muB": 0.0, "shift_of_the_oxide's_bands_eV_by_distance_from_that_interface": {"3 Å": -0.05, "6 Å": -0.08, "9 Å": -0.1, "12 Å": -0.07, "14 Å": -0.02}}, "r²SCAN": {"oxide_edges_nearest_the_defect_in_the_clean_stack_eV": {"valence": -3.93, "conduction": 0.52}, "those_edges_as_the_layer_of_defects_shifts_them_eV": {"valence": -4.03, "conduction": 0.42}, "peaks_that_it_adds_in_that_gap": "none found", "bader_electrons_gained_by_the_electrode": 0.03, "bader_charges": {"F357": -0.82, "Hf268": 2.74, "Hf265": 2.74, "Zr232": 2.69}, "their_changes_from_the_clean_stack": {"Hf268": 0.01, "Hf265": 0.0, "Zr232": -0.01}, "spin_on_the_near_atoms_muB": 0.0, "shift_of_the_oxide's_bands_eV_by_distance_from_that_interface": {"3 Å": -0.05, "6 Å": -0.08, "9 Å": -0.09, "12 Å": -0.07, "14 Å": -0.02}}}, "run_times": ["search of the defect's forms with the learned potential PET-MAD (356 atoms): 168 s on 16 vCPUs (AMD EPYC).", "relaxation with r²SCAN (356 atoms): 15 s on one H200.", "single point with r²SCAN (356 atoms): 3,447 s on 32 vCPUs (AMD EPYC).", "relaxation with r²SCAN, 2 runs (356 atoms): 2,213 to 4,773 s each on 32 vCPUs (Intel Xeon).", "relaxation with r²SCAN, 3 runs (356 atoms): 78 to 83 s each on one H100.", "relaxations with a learned potential, and not DFT (356 atoms): 12 s on one shared H100.", "single point with r²SCAN, 2 runs (356 atoms): 93 to 108 s each on one H100.", "single point with r²SCAN (356 atoms): 243 s on one H200.", "single point with HSE06, 2 runs (356 atoms): 126 to 2,699 s each on one H200.", "relaxation with HSE06, 2 runs (356 atoms): 72 to 89 s each on one H100.", "single point with HSE06, 2 runs (356 atoms): 142 to 144 s each on one H100.", "single point with LAK (356 atoms): 6,548 s on 32 vCPUs (AMD EPYC).", "single point with LAK (356 atoms): 186 s on one H100."]}